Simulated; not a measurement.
{"formula": "Pd2Te", "space_group": "I4/mmm", "property": "electric field gradients and quadrupole couplings", "method": {"name": "r²SCAN", "program": "our DFT code", "known_error": "In our tests on 74 crystals, 83 quadrupole couplings of various elements lay typically 10% from the measured ones, and within 25% four times in five, though small ones can be far off."}, "notes": ["The gradients are for atoms at rest. Vzz is the tensor's principal value of largest size. A coupling is the size of eQVzz/h, for the isotope's tabulated quadrupole moment Q (Stone, IAEA, INDC(NDS)-0833, 2021).", "Spin–orbit coupling is left out, which can move the gradients at and beside Te. In our tests it moved some heavy elements' by next to nothing, and Bi's in Bi₂Se₃ by over half.", "The gradient at Pd is what is left of large parts that cancel. In our repeats of gradients over 0.3 × 10²¹ V/m² that passed our other checks, our DFT code's and VASP's sizes differed by over a quarter at 3 of 36 sites of Pd and 12 of 55 of Pt."], "caution": "Some of these results are doubtful; see the notes after them.", "structure": {"cell": {"a": 3.617, "c": 8.199}, "sites": [["Pd", "4e", 0, 0, 0.3295], ["Te", "2a", 0, 0, 0]], "relaxed_in": "r²SCAN", "starting_structure": "a calculated one from the Alexandria database"}, "values": {"sites": {"Pd": {"Vzz_1e21_V_per_m2": -1.18, "asymmetry": 0.0, "Vzz_axis": "along c (along its bonds to Pd and Te)", "isotope": "105Pd", "quadrupole_coupling_size_MHz": 18.8, "highest_NQR_line_MHz": 5.63}, "Te": {"Vzz_1e21_V_per_m2": -5.63, "asymmetry": 0.0}}}, "ground_state": {"method": "r²SCAN", "program": "our DFT code", "energy_above_hull_meV_per_atom": 106, "magnetic_order": "none"}, "notes_on_the_results": {"notes": ["At Pd, a coarser mesh of k-points changes the gradient by 10%.", "By Löwdin's projections, Pd's d orbitals hold 9.42 electrons, and dxy + dx²−y² − (dxz + dyz)/2 − dz² is +0.04, with z along the axis of Vzz. These counts move charge from anions to cations, so they compare only between sites with like neighbours, and to about 0.03 electron. A positive imbalance makes Vzz more positive, but uneven p orbitals, which aren't counted, often outweigh it.", "At Te, a coarser mesh of k-points may change the gradient by up to a quarter, or by 0.04 × 10²¹ V/m² where it is small.", "The remaining notes are on the crystal's structure and ground state.", "Another structure of this formula, one from Alexandria in space group Pnma, lies 76 meV per atom below the crystal."]}, "run_times": {"this_property": ["Our DFT code, r²SCAN single point with electric field gradients (3 atoms, 21,296 k-points): 8 s on 16 vCPUs (AMD EPYC).", "Our DFT code, r²SCAN single point with electric field gradients (3 atoms, 7,776 k-points): 16 s on 4 vCPUs (AMD EPYC).", "Our DFT code, r²SCAN single point (3 atoms, 3,888 k-points): 13 s on 4 vCPUs (AMD EPYC).", "Together these used 4.1 vCPU-minutes."]}}